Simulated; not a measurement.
{"formula": "Sc2Cr2Ge2C", "space_group": "C2/m", "property": "electric field gradients and quadrupole couplings", "method": {"name": "r²SCAN", "program": "dft", "known_error": "In our tests on 74 crystals, none a known magnet or with a U, 83 quadrupole couplings lay typically 10% from the measured ones, but small ones can be far off, and in four salts with nearly degenerate d orbitals Fe's Mössbauer splittings were mostly 1.6 to 3 times too large."}, "notes": ["The gradients are for atoms at rest. Vzz is the tensor's principal value of largest size. A coupling is the size of eQVzz/h, for the isotope's tabulated quadrupole moment Q (Stone, IAEA, INDC(NDS)-0833, 2021).", "The gradients are those of the magnetic state, whose order, uneven filling of the orbitals or slight distortion can give a site a gradient or an asymmetry that the structure's symmetry forbids. Where it makes a site's atoms differ, the largest is given. An NQR line leaves out the hyperfine field of that order, which would split it.", "The remaining notes are on the crystal's structure and ground state.", "r²SCAN puts the magnetic metals Cr, Fe and Co too low in energy beside many of their compounds, so one that has been made can seem unstable, most of all where that element is among its competing phases.", "r²SCAN can give a metal moments that are too large, or that the real one lacks, and can choose the wrong order."], "caution": "Some of these results are doubtful; see the notes after them.", "structure": {"cell": {"a": 10.395, "b": 3.685, "c": 6.729, "beta": 123.91}, "sites": [["Sc", "4i", 0.436, 0, 0.7206], ["Cr", "4i", 0.2038, 0, 0.0744], ["Ge", "4i", 0.1418, 0, 0.6568], ["C", "2a", 0, 0, 0]], "relaxed_in": "r²SCAN", "starting_structure": "a calculated one from the Alexandria database"}, "values": {"sites": {"Sc": {"Vzz_1e21_V_per_m2": 0.89, "asymmetry": 0.78, "Vzz_axis": "at 68° to its shortest bond (to C)", "isotope": "45Sc", "quadrupole_coupling_size_MHz": 4.73, "highest_NQR_line_MHz": 0.948}, "Cr": {"Vzz_1e21_V_per_m2": -3.84, "asymmetry": 0.59, "isotope": "53Cr", "quadrupole_coupling_size_MHz": 13.9, "highest_NQR_line_MHz": 7.36}, "Ge": {"Vzz_1e21_V_per_m2": 7.94, "asymmetry": 0.07, "isotope": "73Ge", "quadrupole_coupling_size_MHz": 37.7, "highest_NQR_line_MHz": 6.27}, "C": {"Vzz_1e21_V_per_m2": -2.9, "asymmetry": 0.41}}}, "ground_state": {"method": "r²SCAN", "program": "dft", "energy_above_hull_meV_per_atom": 46, "magnetic_order": "antiferromagnetic"}, "notes_on_the_results": {"notes": ["At Cr, Ge and C, a coarser mesh of k-points may change the gradient by up to a quarter, or by 0.04 × 10²¹ V/m² where it is small.", "The remaining notes are on the crystal's structure and ground state.", "The crystal lies 46 meV per atom above another structure of this formula, one from Alexandria in space group I4/mmm."]}, "run_times": {"this_property": ["r²SCAN single point with electric field gradients, 2 runs (14 atoms, spin-polarised): 1.8 min (480 k-points) and 2.1 min (960 k-points) on 16 vCPUs."]}}